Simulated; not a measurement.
{"formula": "BaCa2Si3O9", "space_group": "P-1", "property": "dielectric response", "method": {"name": "r²SCAN perturbation theory, at 0 K", "program": "dft", "known_error": "In our tests against measurements, in r²SCAN, electronic permittivities of main-group and closed-shell compounds were typically 4% too high (65 crystals), and static ones under 20 were 4% off (85, mostly measured at room temperature)."}, "notes": ["The indices and the reflectance, at normal incidence, hold well below the gap and above the vibrations, and the polarisability is by Clausius and Mossotti's relation. A single permittivity is a mean over directions, and the single index and the reflectance follow from the mean electronic permittivity. The principal indices are listed lowest first, and the birefringence is their spread.", "Tensors have x along a and y in the plane of a and b, and a Born tensor is that of the atom at its site's listed position, with a row for each direction of the field. An element's sites are numbered in the structure's order.", "The listed frequencies are harmonic, at Γ and transverse, with each degenerate set given once. Stability away from Γ wasn't calculated.", "The remaining notes are on the crystal's structure and ground state.", "The gap in r²SCAN is typically 20 to 30% too narrow, by our tests."], "values": {"static_permittivity": 10.0, "electronic_permittivity": 2.88, "ionic_permittivity": 7.14, "refractive_index": 1.7, "principal_refractive_indices": [1.686, 1.703, 1.704], "birefringence": 0.018, "reflectance_below_the_gap": 0.067, "electronic_polarisability_Å3_per_formula_unit": 18.3, "static_permittivity_tensor": [[9.12, 0.35, 0.32], [0.35, 11.4, 1.29], [0.32, 1.29, 9.57]], "electronic_permittivity_tensor": [[2.89, -0.02, -0.01], [-0.02, 2.87, -0.02], [-0.01, -0.02, 2.89]], "born_charges_e": [{"site": "Ba", "mean": 2.7, "tensor": [[2.57, -0.08, -0.2], [-0.11, 2.6, -0.19], [-0.15, -0.19, 2.94]]}, {"site": "Ca1", "mean": 2.45, "tensor": [[2.51, 0.08, -0.07], [0.07, 2.44, -0.1], [-0.03, -0.04, 2.4]]}, {"site": "Ca2", "mean": 2.43, "tensor": [[2.51, -0.05, 0.2], [-0.02, 2.43, 0.09], [0.13, 0.03, 2.35]]}, {"site": "Si1", "mean": 3.0, "tensor": [[2.99, 0.1, -0.17], [0.09, 2.83, -0.05], [-0.12, 0, 3.19]]}, {"site": "Si2", "mean": 3.0, "tensor": [[2.87, -0.24, 0.15], [-0.04, 3.21, -0.14], [0.11, -0.18, 2.94]]}, {"site": "Si3", "mean": 2.92, "tensor": [[3.11, -0.16, -0.11], [-0.27, 2.79, 0.1], [-0.17, 0.19, 2.86]]}, {"site": "O1", "mean": -1.86, "tensor": [[-1.91, -0.13, 0.39], [-0.15, -1.6, 0.33], [0.44, 0.36, -2.08]]}, {"site": "O2", "mean": -1.82, "tensor": [[-1.55, 0.07, 0.03], [0.08, -1.63, 0.56], [0.01, 0.55, -2.29]]}, {"site": "O3", "mean": -1.82, "tensor": [[-2.03, 0.16, -0.33], [0.18, -1.55, 0.09], [-0.37, 0.07, -1.88]]}, {"site": "O4", "mean": -1.86, "tensor": [[-1.62, 0.1, 0.08], [0.11, -2.09, -0.13], [0.03, -0.16, -1.85]]}, {"site": "O5", "mean": -1.84, "tensor": [[-2.0, -0.24, -0.16], [-0.11, -1.87, -0.13], [-0.12, -0.14, -1.64]]}, {"site": "O6", "mean": -1.81, "tensor": [[-1.94, -0.24, -0.2], [-0.24, -1.78, -0.14], [-0.26, -0.18, -1.69]]}, {"site": "O7", "mean": -1.87, "tensor": [[-2.0, -0.08, -0.15], [-0.24, -2.01, -0.1], [-0.09, -0.06, -1.59]]}, {"site": "O8", "mean": -1.81, "tensor": [[-1.68, 0.09, 0.58], [0.08, -1.67, -0.14], [0.59, -0.17, -2.07]]}, {"site": "O9", "mean": -1.83, "tensor": [[-1.82, 0.62, -0.04], [0.59, -2.08, -0.06], [-0.02, -0.09, -1.6]]}], "infrared_active_frequencies_cm-1": [66, 86, 107, 135, 140, 153, 169, 176, 189, 203, 211, 224, 253, 264, 276, 293, 297, 310, 335, 351, 381, 389, 397, 453, 458, 464, 484, 491, 502, 567, 653, 687, 714, 831, 901, 918, 933, 951, 973, 1016, 1023, 1056], "permittivity_that_each_adds": [1.03, 0.55, 0.4, 0.37, 0.98, 0.05, 0.27, 0.44, 0.29, 0.19, 0.26, 0.28, 0.07, 0.06, 0.3, 0.04, 0.08, 0.17, 0.08, 0.01, 0.02, 0.07, 0.06, 0.08, 0.14, 0.04, 0.11, 0.04, 0.01, 0.01, 0.03, 0.09, 0.08, 0.0, 0.06, 0.06, 0.04, 0.08, 0.1, 0.03, 0.03, 0.06], "other_optical_frequencies_cm-1": [57, 88, 89, 103, 114, 122, 131, 151, 166, 182, 186, 204, 216, 239, 244, 261, 265, 275, 290, 298, 316, 338, 343, 366, 376, 414, 438, 463, 469, 492, 497, 505, 576, 649, 720, 731, 832, 905, 923, 934, 940, 986, 1013, 1040, 1069], "highest_polar_longitudinal_frequency_cm-1": 1113}, "measured": ["Measured: refractive index 1.685 (walstromite, at 589 nm, greatest principal value).", "Measured: refractive index 1.684 (walstromite, at 589 nm, middle principal value).", "Measured: refractive index 1.668 (walstromite, at 589 nm, least principal value)."], "structure": {"cell": {"a": 6.693, "b": 6.759, "c": 9.622, "alpha": 88.28, "beta": 69.79, "gamma": 77.73}, "sites": [["Ba", "2i", 0.1691, 0.4515, 0.1514], ["Ca", "2i", 0.2261, 0.9379, 0.8277], ["Ca", "2i", 0.2749, 0.2208, 0.4891], ["Si", "2i", 0.2306, 0.7351, 0.4809], ["Si", "2i", 0.2917, 0.9413, 0.1951], ["Si", "2i", 0.3766, 0.4036, 0.7764], ["O", "2i", 0.0385, 0.6407, 0.5866], ["O", "2i", 0.138, 0.8618, 0.3548], ["O", "2i", 0.1534, 0.0087, 0.0892], ["O", "2i", 0.2275, 0.601, 0.8755], ["O", "2i", 0.2337, 0.2669, 0.7366], ["O", "2i", 0.337, 0.8729, 0.5557], ["O", "2i", 0.4001, 0.1134, 0.2328], ["O", "2i", 0.4252, 0.5454, 0.3722], ["O", "2i", 0.4826, 0.7298, 0.1242]], "relaxed_in": "r²SCAN", "starting_structure": "a measured one from the Crystallography Open Database"}, "ground_state": {"method": "r²SCAN", "program": "dft", "energy_above_hull_meV_per_atom": 0, "magnetic_order": "none"}, "notes_on_the_results": {"notes": ["Of the 7.14 that the ions add to the mean permittivity, 1.03 comes from the vibration at 66 cm⁻¹ (kinetic energy 40% Ba, 28% O and 24% Ca) and 0.98 from that at 140 cm⁻¹ (44% O and 43% Ca). The polar vibrations' mean frequency, weighted by what each adds and taken over inverse squares, is 122 cm⁻¹.", "The lowest optical vibration's kinetic energy is 88% Ba, and the highest one's 54% O and 46% Si.", "The structure's symmetry forbids piezoelectricity."]}, "run_times": {"this_property": ["r²SCAN DFPT Γ-point phonons, permittivity and Born charges with their ground state (30 atoms, 24 k-points, further k-points of its own for the field's response): 80 s on 16 vCPUs (AMD EPYC)."]}}